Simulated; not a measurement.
{"formula": "Ti2V3W2", "space_group": "R-3m", "property": "relaxed structure and formation energy", "method": {"name": "r²SCAN", "program": "dft", "known_error": "On magnetic metals in our tests, it missed measured formation enthalpies by 0.08 eV per atom and volumes by 2% on average. Its competing phases and elements may have used any of our builds. Put on one zero, their energies agreed within 0.13 meV per atom in nine of ten, but about one magnetic run in fifty ended in another state."}, "notes": ["A learned potential took the relaxation's first steps, and DFT finished it. No distortion of lower symmetry was looked for, except any that an order of spins or orbitals brings, so the crystal may be unstable against one.", "The values with spin–orbit coupling rest on a further run, with no atom moved and the spins started along c. All the others leave it out.", "The hull is built from a list of measured and predicted phases of these elements, in the same method. Most of those were relaxed by a learned potential and then loosely by DFT, which in a few left the potential's cell as it was.", "In our tests the cohesive energies of 22 transition metals missed by 0.4 eV per atom on average, and a compound carries its elements' errors in proportion.", "The states at the Fermi level are averaged over about 0.1 eV.", "A label such as V1 counts that element's sites, in the structure's order.", "The formation energy is relative to ω-Ti (lower in r²SCAN than its usual form), bcc V and bcc W.", "Our list of phases has no other structure of this formula, so none was compared.", "A non-collinear magnetic order, of which none was calculated, may be lower.", "r²SCAN can give a metal moments that are too large, or that the real one lacks, and can choose the wrong order.", "r²SCAN's large moments on V made several metals' volumes over 5% too large in our tests."], "values": {"formation_energy_eV_per_atom": -0.018, "energy_above_hull_meV_per_atom": 33, "cohesive_energy_eV_per_atom": 5.64, "band_gap_eV": 0.0, "states_at_fermi_level_per_eV_per_atom": 0.92, "unenhanced_sommerfeld_coefficient_mJ_per_K2_per_mol_of_atoms": 2.18, "density_g_per_cm3": 9.61, "volume_Å3_per_atom": 15.22, "magnetic_order": "antiferromagnetic", "kind_of_order_is_decided_in_this_method": true, "net_moment_μB_per_formula_unit": 0.0, "formation_energy_with_spin_orbit_eV_per_atom": -0.01, "band_gap_with_spin_orbit_eV": 0.0, "states_at_fermi_level_with_spin_orbit_per_eV_per_atom": 0.93, "dimensions_of_bonding": 3, "is_polar": false, "nearest_neighbours_Å": {"Ti–V": 2.64, "V–V": 2.69, "W–W": 2.69}, "neighbours": {"Ti": "7 V (1 at 2.64, 3 at 2.68 and 3 at 3.08 Å), 6 W (3 at 2.72 and 3 at 3.16 Å) and 1 Ti at 2.86 Å", "V1": "6 V at 2.69 Å, 2 W at 2.73 Å and 6 Ti at 3.08 Å", "V2": "4 Ti (1 at 2.64 and 3 at 2.68 Å), 6 V (3 at 2.69 and 3 at 3.10 Å) and 4 W (1 at 2.74 and 3 at 3.14 Å)", "W": "3 W at 2.69 Å, 6 Ti (3 at 2.72 and 3 at 3.16 Å) and 5 V (1 at 2.73, 1 at 2.74 and 3 at 3.14 Å)"}, "lowest_mixture_of_other_formulas": [{"formula": "V4W5", "space_group": "C2/m", "share_of_atoms": 0.514, "formation_energy_eV_per_atom": -0.09, "structure_is_from": "OQMD"}, {"formula": "TiV2", "space_group": "I4/mmm", "share_of_atoms": 0.3, "formation_energy_eV_per_atom": -0.016, "structure_is_from": "Alexandria"}, {"formula": "Ti", "share_of_atoms": 0.186}], "energy_above_that_mixture_meV_per_atom": 33}, "structure": {"cell": {"a": 4.398, "c": 19.078}, "sites": [["Ti", "6c", 0, 0, 0.425], ["V", "3a", 0, 0, 0], ["V", "6c", 0, 0, 0.2866], ["W", "6c", 0, 0, 0.1432]], "relaxed_in": "r²SCAN", "before_relaxation": {"source": "a calculated one from the Alexandria database", "space_group": "R-3m", "cell": {"a": 4.411, "c": 18.82}, "sites": [["Ti", "6c", 0, 0, 0.4239], ["V", "3a", 0, 0, 0], ["V", "6c", 0, 0, 0.2887], ["W", "6c", 0, 0, 0.1442]]}}, "run_times": {"relaxation_and_ground_state": ["The learned potential PET-OMat, first guess at the structure, which DFT may not use (7 atoms): 8 s on 4 vCPUs (AMD EPYC).", "r²SCAN single point (7 atoms, 108 k-points, spin-polarised): 31 s on 4 vCPUs (Intel Xeon).", "r²SCAN relaxation, 3 runs (spin-polarised): from 10 s (7 atoms, 864 k-points, 5 steps) to 16 s (14 atoms, 196 k-points, 6 steps) on 16 vCPUs, summing to 38 s.", "r²SCAN single point, 19 runs: from 5 s (7 atoms, 320 k-points, light settings) to 64 s (14 atoms, 169 k-points, spin-polarised, light settings) on 4 vCPUs, summing to 4.8 min.", "r²SCAN single point, 9 runs (14 atoms, spin-polarised): from 8 s to 33 s (both of those: 196 k-points, light settings) on 16 vCPUs, summing to 2.5 min.", "r²SCAN single point with band energies (14 atoms, 432 k-points, bands at 111 k-points, spin-polarised): 28 s on 16 vCPUs (Intel Xeon).", "r²SCAN single point with density of states (14 atoms, 100 k-points, 800-point k-mesh for the density of states, spin-polarised): 17 s on 16 vCPUs (AMD EPYC).", "r²SCAN+SOC single point with density of states (14 atoms, 100 k-points, 800-point k-mesh for the density of states): 29 s on 16 vCPUs (AMD EPYC).", "Together these used 92 vCPU-minutes."]}}